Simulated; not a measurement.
{"formula": "NpP", "space_group": "Fm-3m", "property": "surface energy and work function", "of": {"face": "(1 0 0)", "termination": "NpP, with NpP at 2.86 Å beneath it as cut"}, "method": {"name": "r²SCAN on a slab", "program": "dft", "known_error": "In our r²SCAN tests on four faces of Fe and Ni, work functions were 0.25 to 1.0 eV too low, and Fe's mean surface energy matched measurement; other magnets' are untested."}, "notes": ["The slab was started in the crystal's magnetic order, and no other was tried at the face.", "Its f electrons can settle in other orbitals than the crystal's, which isn't checked directly. In our tests that moved a metal's surface energy by about 0.1 J/m², and made an oxide's far too high.", "The surface stress is rough: in our test on one face of a metal, it went from 0.8 to 1.9 N/m with the mesh and the thickness.", "The moments are sizes, for each element's outermost atoms, however deep those lie. Each is within a sphere whose radius is about 0.4 of its atom's shortest bond, so a change in that bond at the face changes the value by that alone.", "The cut breaks 12.0 Np–P (2.86 Å) bonds per nm², for the two new faces together.", "The slab is bare and stoichiometric. A learned potential (PET-OMat) chose its cut and starting positions, from which r²SCAN relaxed it. A reconstruction may have been missed, and no other thickness was tried.", "The values leave out spin–orbit coupling.", "The remaining notes are on the crystal's structure and ground state.", "A partly filled 5f shell has several states in r²SCAN, and a calculation can end in one that is up to 0.1 eV per atom above the lowest, with another gap and another ranking of the magnetic orders. In our tests, r²SCAN's volumes for metals with moments on uranium, plutonium or americium ran from 6% too small to 15% too large.", "The ground state's moments on neptunium are the spins alone, without the orbital moments that spin–orbit coupling brings. The real moments on neptunium, and their order, may be quite different, and in many such metals they vanish.", "DFT can miss strong correlation in the 5f bands of neptunium, so the real states at the Fermi level may be quite different.", "r²SCAN can give a metal moments that are too large, or that the real one lacks, and can choose the wrong order."], "caution": "The crystal's structure or ground state is in some doubt; see the notes after the results.", "structure": {"cell": {"a": 5.76}, "sites": [["Np", "4a", 0, 0, 0], ["P", "4b", 0.5, 0.5, 0.5]], "relaxed_in": "r²SCAN", "starting_structure": "a calculated one from the Materials Project", "slab": {"atoms": 16, "thickness_A": 11.4, "surface_cell": {"a": 5.78, "b": 5.78, "gamma": 90.0}}}, "values": {"surface_energy_J_per_m2": 0.9, "work_function_eV": 3.35, "tensile_surface_stress_averaged_over_directions_N_per_m": 0.8, "outer_atoms_move_out_from_slab_middle_A": {"Np": -0.08, "P": 0.02}, "moment_within_spheres_of_topmost_atoms_μB": {"Np": 3.58}, "their_moment_within_spheres_in_the_crystal_μB": {"Np": 3.52}}, "ground_state": {"method": "r²SCAN", "program": "dft", "energy_above_hull_meV_per_atom": 0, "magnetic_order": "ferromagnetic", "kind_of_order_is_decided_in_this_method": false}, "notes_on_the_results": {"notes": ["The remaining notes are on the crystal's structure and ground state.", "A distortion to a lower symmetry strains the crystal by up to 0.9%, which is averaged out in the structure that is given.", "Spin–orbit coupling takes the ground state's density of states at the Fermi level from 0.35 to 0.52 per eV per atom. So large a change may come from a sharp peak, and is then unreliable."]}, "run_times": {"this_property": ["The learned potential PET-OMat, first guess at the structure, which DFT may not use (8 atoms): 10 s on 4 vCPUs (AMD EPYC).", "The learned potential PET-OMat, screening and relaxations of candidate slabs, 3 runs (at most 96 atoms): from 32 s (1 face) to 66 s (7 faces) on 16 vCPUs (AMD EPYC), summing to 2.3 min.", "r²SCAN relaxation in a fixed cell, 3 runs (spin-polarised, cell with vacuum): from 2.0 min (16 atoms, 49 k-points, 3 steps) to 47 min (32 atoms, 30 k-points, 6 steps) on 16 vCPUs (AMD EPYC), summing to 56 min.", "r²SCAN single point, 5 runs (spin-polarised): from 94 s (16 atoms, 100 k-points, cell with vacuum) to 4.0 min (24 atoms, 64 k-points, cell with vacuum) on 16 vCPUs (AMD EPYC), summing to 15 min.", "r²SCAN single point (32 atoms, 56 k-points, spin-polarised, cell with vacuum): 68 min on 32 vCPUs (Intel Xeon).", "r²SCAN single point, with its SCF unconverged (32 atoms, 56 k-points, spin-polarised, cell with vacuum): 21 min on 16 vCPUs (AMD EPYC).", "Together these used 61 vCPU-hours.", "These runs were for 3 cuts of its faces together."]}}